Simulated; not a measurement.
{"formula": "Cs2RbInCl4", "space_group": "P2/m", "property": "spin–orbit splittings at the band edges", "method": {"name": "r²SCAN with spin–orbit coupling", "program": "dft", "known_error": "In our tests on 11 semiconductors with no atom heavier than tellurium, r²SCAN's split-off energies were typically 5% under the measured ones (in Carrier and Wei, arXiv:cond-mat/0403409), while its gaps are usually too narrow, and its spin splittings have had only one test against measurement (Sakano et al., arXiv:1205.3005)."}, "notes": ["The bands, and so the gap, were made self-consistent with spin–orbit coupling, with no atom moved.", "The crystal has an inversion, which with time reversal keeps every level twofold, so no band's spins are split.", "Coordinates of k are in the reciprocal axes of the conventional cell.", "The remaining notes are on the crystal's structure and ground state.", "The gap of a halide in r²SCAN+rVV10 is typically 25 to 35% too narrow, by our tests."], "structure": {"cell": {"a": 8.163, "b": 4.728, "c": 8.166, "beta": 109.49}, "sites": [["Cs", "1a", 0, 0, 0], ["Cs", "1e", 0.5, 0.5, 0], ["Rb", "1f", 0, 0.5, 0.5], ["In", "1g", 0.5, 0, 0.5], ["Cl", "2m", 0.2467, 0, 0.7299], ["Cl", "2n", 0.2596, 0.5, 0.2715]], "relaxed_in": "r²SCAN+rVV10", "starting_structure": "a calculated one from the Alexandria database"}, "values": {"r²SCAN_gap_without_the_coupling_eV": 3.54, "r²SCAN_gap_with_the_coupling_eV": 3.52, "valence_top_at": "zone-boundary point k = (0, 0.5, 0.5)", "conduction_bottom_at": "zone-boundary point k = (0, 0, 0.5)", "valence_spin_splitting_meV": 0, "valence_spin_splitting_coefficient_α_eV_Å": 0, "conduction_spin_splitting_meV": 0, "conduction_spin_splitting_coefficient_α_eV_Å": 0}, "ground_state": {"method": "r²SCAN+rVV10", "program": "dft", "energy_above_hull_meV_per_atom": 79, "magnetic_order": "none"}, "notes_on_the_results": {"notes": ["Without the coupling, neither edge is a threefold level that lies clear of the other bands, so no split-off energy is given."]}, "run_times": {"this_property": ["r²SCAN single point, 2 runs (8 atoms): 5 s (32 k-points) and 9 s (120 k-points) on 4 vCPUs (Intel Xeon).", "r²SCAN single point with band energies (8 atoms, 32 k-points, bands at 94 k-points): 4 s on 16 vCPUs (Intel Xeon).", "r²SCAN single point with band energies (8 atoms, 32 k-points, bands at 39 k-points): 10 s on 4 vCPUs (Intel Xeon).", "r²SCAN+SOC single point with band energies (8 atoms, 32 k-points, with a search for the band edges over many further k-points): 9 s on 16 vCPUs (Intel Xeon).", "Together these used 5.1 vCPU-minutes."]}}